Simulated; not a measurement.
{"formula": "Ca8Al3", "space_group": "P-1", "property": "electric field gradients and quadrupole couplings", "method": {"name": "r²SCAN", "program": "dft", "known_error": "These runs use the DFT code's usual PAW data, as the ground state did."}, "notes": ["The gradients are for atoms at rest. Vzz is the tensor's principal value of largest size. A coupling is the size of eQVzz/h, for the isotope's tabulated quadrupole moment Q (Stone, IAEA, INDC(NDS)-0833, 2021). A site's number counts its element's sites in the structure's order."], "caution": "Some of these results are doubtful; see the notes after them.", "structure": {"cell": {"a": 9.463, "b": 9.54, "c": 9.608, "alpha": 99.04, "beta": 100.94, "gamma": 119.75}, "sites": [["Ca", "2i", 0.033, 0.702, 0.1494], ["Ca", "2i", 0.0439, 0.7102, 0.7969], ["Ca", "2i", 0.1677, 0.122, 0.3901], ["Ca", "2i", 0.2018, 0.4974, 0.6107], ["Ca", "2i", 0.2742, 0.152, 0.8004], ["Ca", "2i", 0.3793, 0.4006, 0.149], ["Ca", "2i", 0.4206, 0.7687, 0.3937], ["Ca", "2i", 0.4622, 0.0612, 0.1707], ["Al", "1a", 0, 0, 0], ["Al", "1h", 0.5, 0.5, 0.5], ["Al", "2i", 0.1762, 0.8403, 0.5262], ["Al", "2i", 0.3267, 0.6623, 0.9998]], "relaxed_in": "r²SCAN", "starting_structure": "a calculated one from the Materials Project"}, "values": {"sites": {"Ca1": {"Vzz_1e21_V_per_m2": -1.05, "asymmetry": 0.73, "isotope": "43Ca", "quadrupole_coupling_size_MHz": 1.03, "highest_NQR_line_MHz": 0.209}, "Ca2": {"Vzz_1e21_V_per_m2": -1.82, "asymmetry": 0.97, "isotope": "43Ca", "quadrupole_coupling_size_MHz": 1.79, "highest_NQR_line_MHz": 0.346}, "Ca3": {"Vzz_1e21_V_per_m2": -1.06, "asymmetry": 0.5, "isotope": "43Ca", "quadrupole_coupling_size_MHz": 1.04, "highest_NQR_line_MHz": 0.218}, "Ca4": {"Vzz_1e21_V_per_m2": -1.07, "asymmetry": 0.6, "isotope": "43Ca", "quadrupole_coupling_size_MHz": 1.05, "highest_NQR_line_MHz": 0.217}, "Ca5": {"Vzz_1e21_V_per_m2": 1.85, "asymmetry": 0.59, "isotope": "43Ca", "quadrupole_coupling_size_MHz": 1.83, "highest_NQR_line_MHz": 0.377}, "Ca6": {"Vzz_1e21_V_per_m2": -1.15, "asymmetry": 0.59, "isotope": "43Ca", "quadrupole_coupling_size_MHz": 1.13, "highest_NQR_line_MHz": 0.234}, "Ca7": {"Vzz_1e21_V_per_m2": -1.08, "asymmetry": 0.44, "isotope": "43Ca", "quadrupole_coupling_size_MHz": 1.07, "highest_NQR_line_MHz": 0.225}, "Ca8": {"Vzz_1e21_V_per_m2": 1.23, "asymmetry": 0.67, "isotope": "43Ca", "quadrupole_coupling_size_MHz": 1.21, "highest_NQR_line_MHz": 0.247}, "Al1": {"Vzz_1e21_V_per_m2": 1.48, "asymmetry": 0.27, "Vzz_axis": "at 70° to its shortest bond (to Ca)", "isotope": "27Al", "quadrupole_coupling_size_MHz": 5.26, "highest_NQR_line_MHz": 1.55}, "Al2": {"Vzz_1e21_V_per_m2": 0.23, "asymmetry": 0.3, "Vzz_axis": "at 19° to its shortest bond (to Ca)", "isotope": "27Al", "quadrupole_coupling_size_MHz": 0.815, "highest_NQR_line_MHz": 0.24}, "Al3": {"Vzz_1e21_V_per_m2": 0.52, "asymmetry": 0.28, "Vzz_axis": "at 60° to its shortest bond (to Ca)", "isotope": "27Al", "quadrupole_coupling_size_MHz": 1.83, "highest_NQR_line_MHz": 0.542}, "Al4": {"Vzz_1e21_V_per_m2": -1.23, "asymmetry": 0.27, "Vzz_axis": "at 50° to its shortest bond (to Ca)", "isotope": "27Al", "quadrupole_coupling_size_MHz": 4.35, "highest_NQR_line_MHz": 1.29}}}, "ground_state": {"method": "r²SCAN", "program": "dft", "energy_above_hull_meV_per_atom": 0, "magnetic_order": "ferromagnetic", "kind_of_order_is_decided_in_this_method": false}, "notes_on_the_results": {"notes": ["By Löwdin's projections in the DFT code, Al1's p orbital along the axis of Vzz holds 0.98 electrons, and the two across it 1.06 each on average; Al3's p orbital along the axis of Vzz holds 1.02 electrons, and the two across it 1.04 each on average; Al4's p orbital along the axis of Vzz holds 1.08 electrons, and the two across it 1.02 each on average. These counts move charge from anions to cations, so they compare only between sites with like neighbours, and to about 0.03 electron. In our tests an imbalance of under 0.2 electron followed the gradient poorly.", "At Ca1, Ca2, Ca3, Ca4, Ca5, Ca6, Ca7 and Ca8, a coarser mesh of k-points may change the gradient by up to a quarter, or by 0.04 × 10²¹ V/m² where it is small.", "Where the asymmetry is near 1, Vzz's sign and axis say little.", "The remaining notes are on the crystal's structure and ground state.", "DFT often gives a metal weak moments that the real one lacks, so this one's may not be real.", "We don't give the ground state's band gap, which is in doubt."]}, "run_times": {"this_property": ["r²SCAN single point with electric field gradients (22 atoms, 336 k-points, spin-polarised): 7.9 min on 16 vCPUs (Intel Xeon).", "r²SCAN single point with electric field gradients on a coarser k-mesh as a check (22 atoms, 150 k-points, spin-polarised): 3.6 min on 16 vCPUs (Intel Xeon).", "r²SCAN single point, 2 runs (22 atoms, 150 k-points, spin-polarised): 2.0 to 5.2 min each on 16 vCPUs (AMD EPYC).", "Together these used 5.0 vCPU-hours."]}}